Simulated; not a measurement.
{"formula": "RbOs2O6", "space_group": "Fd-3m", "property": "sound speeds, the Debye temperature, and rough estimates of the thermal conductivity", "method": {"name": "Christoffel's equation for sound, starting from the crystal as relaxed in optB88-vdW", "program": "VASP 6.6.1", "run_in": "optB88-vdW", "by_quantity": ["Debye temperature, longitudinal speed of sound, transverse speed of sound: optB88-vdW, from the elastic constants"], "in_general": "The elastic constants, from strained cells in the ground state's own method, give the speeds and the Debye temperature. Cahill's model gives the conductivity of a glass, and Slack's formula a rough one for the crystal, with no scattering calculated and the anharmonicity guessed from Poisson's ratio. In our test on 51 measured crystals, with r²SCAN's elastic constants, Slack's was typically off by a factor of 2.6, either way. The ground state's own program gives the stresses. Our own scripts fit the elastic constants to them, and apply the published formulas."}, "values": {"longitudinal_sound_speed_of_a_polycrystal_in_km/s": 5.87, "shear_sound_speed_of_a_polycrystal_in_km/s": 3.42, "Debye_mean_of_the_sound_speeds_in_km/s": 3.78, "highest_sound_speed_in_any_direction_in_km/s": 6.05, "lowest_sound_speed_in_any_direction_in_km/s": 3.12, "acoustic_impedance_of_a_polycrystal_in_MRayl": 41.6, "Debye_temperature_from_the_elastic_constants_in_K": 460, "least_lattice_thermal_conductivity_at_300_K_by_Cahill's_model_in_W/(m_K)": 1.02, "lattice_thermal_conductivity_at_300_K_by_Slack's_formula_in_W/(m_K)": null}, "structure": {"origin_choice": 2, "cell": {"a": 10.181}, "sites": [["Rb", "8a", 0.125, 0.125, 0.125], ["Os", "16d", 0.5, 0.5, 0.5], ["O", "48f", 0.4342, 0.125, 0.125]], "relaxed_in": "optB88-vdW", "starting_structure": "a measured one from the Crystallography Open Database"}, "notes_on_the_results": {"notes": ["Sound, from the elastic constants by VASP's optB88-vdW: in a polycrystal 5.87 km/s lengthwise and 3.42 in shear, from a bulk modulus of 134 GPa, a shear modulus of 82.5 GPa and a density of 7.07 g/cm³. Its acoustic impedance is 41.6 MRayl.", "The three waves' speeds in km/s are 5.65, 3.63 and 3.63 along a. Over all directions they range from 3.12 to 6.05.", "Debye temperature: 460 K, from a mean speed of 3.78 km/s, which is over the single crystal's directions and weights the slowest waves most.", "Cahill's model gives 1.02 W/(m K) at 300 K for the conductivity that its lattice would have as a glass, which is roughly the least that it could have.", "In optB88-vdW it is a metal, whose electrons carry and scatter heat, so Slack's estimate is left out."]}, "run_times": {"this_calculation": ["The learned potential PET-OMat, finite-difference Hessian to precondition DFT's relaxation, 2 runs (18 atoms): 9 to 10 s each on 4 vCPUs (AMD EPYC).", "VASP, optB88-vdW relaxation in a fixed cell for the elastic constants, 2 runs (18 atoms, 8×8×8 k-mesh): 15 min (4 steps) and 21 min (5 steps) on 32 vCPUs (AMD EPYC).", "Together these used 19 vCPU-hours."]}}